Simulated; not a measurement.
{"series": "on hydroxylated α-Al₂O₃(0001), with 15.3 bridging OH per nm²: first a precursor of Zr binds at O–H and loses NMe₂ as HNMe₂; then the grafted group loses NMe₂ as HNMe₂ to another O–H; and in this step the grafted group loses NMe₂ as HNMe₂ to another O–H", "what_changes": "the rest of the precursor", "about": "These values are gathered from the members' own records, and the series may have further members that aren't given here. A pair of members is compared in the methods that have both. The methods disagree on it if two put it in opposite orders, each by more than any stated margin, and it's otherwise too close to tell if one is within that margin. Signs are counted likewise. A percentage is null where the mean size is within the margin. Agreement between methods doesn't show that they're right.", "quantities": [{"quantity": "the barrier from the lowest earlier minimum on the surface to the saddle, in eV", "methods_and_checks": ["Plane-wave PAW DFT on slabs in VASP 6.6.1, with no zero-point terms. A learned potential proposed the structures, r²SCAN+rVV10 converged them, and any other method is a single point on those. This sort of step missed our check against measurements. Against 4 measured apparent activation energies, of silanes with silica's OH and of water with Al–CH₃, with zero-point terms added, r²SCAN+rVV10 was off by 0.27 eV on average (31% of their mean size), and too low in 2. On the same structures the error was 0.26 eV (30%) in HSE06-D3(BJ), 0.28 eV (33%) in rev-vdW-DF2, 0.48 eV (56%) in RPBE. Of 5 differences over 0.3 eV between those cases, r²SCAN+rVV10 had the right sign in 3, and was off by 0.45 eV (55%) on average. One reference was measured in supercritical CO₂, and one is our slope through two measured rates. No barrier of a metal precursor, or on a nitride, was checked. As a rough test of energies, one molecule's ligand exchanges in r²SCAN+rVV10 released this share of a whole cycle's measured heat, which includes the film's condensation: 72% for Al₂O₃. These checks, and any counts of repeated searches, are from calculations in our DFT code, another code. On our DFT code's structures for 81 cases, VASP's barriers and energies differed from that code's by a mean 0.016 eV in r²SCAN+rVV10 (1.4% of their mean size), by 0.009 eV or less in HSE06-D3(BJ) and RPBE (under 1%), and by 0.031 eV in rev-vdW-DF2 (3%). In the 38 quickest of 64 cases that were repeated whole, r²SCAN+rVV10's values differed by a median 0.013 eV (1%). But three of those searches ended with another path or site, and had values up to fourfold, or 1.5 eV, apart. RPBE has no dispersion term, so can put a state that dispersion binds, as it does a large adsorbed molecule, far too high. The methods' agreement is therefore also counted without it."], "members": [{"member": "Zr(NMe₂)₄", "r²SCAN+rVV10": 0.08, "HSE06-D3(BJ)": 0.08, "rev-vdW-DF2": 0.04, "RPBE": 0.09}, {"member": "ZrCp(NMe₂)₃", "note": "Its own record lists a doubt. A ligand on its prepared surface had taken a further hydrogen. Its saddle is very loose, or another motion's.", "r²SCAN+rVV10": 0.81, "HSE06-D3(BJ)": 0.72, "rev-vdW-DF2": 0.76, "RPBE": 0.34}], "agreement": {"margin": 0.03, "all methods but RPBE": {"on_each_member's_sign": {"agree": 2, "disagree": 0}, "on_each_pair's_order": {"agree": 1, "disagree": 0}}, "all methods": {"on_each_member's_sign": {"agree": 2, "disagree": 0}, "on_each_pair's_order": {"agree": 1, "disagree": 0}}, "HSE06-D3(BJ) against r²SCAN+rVV10": {"on_each_member's_sign": {"agree": 2, "disagree": 0}, "on_each_pair's_order": {"agree": 1, "disagree": 0}, "mean_difference": -0.045, "mean_absolute_difference_as_percent_of_the_mean_size": 10.1, "mean_absolute_difference_in_changes_between_members_as_percent_of_their_mean_size": 12.3}, "rev-vdW-DF2 against r²SCAN+rVV10": {"on_each_member's_sign": {"agree": 2, "disagree": 0}, "on_each_pair's_order": {"agree": 1, "disagree": 0}, "mean_difference": -0.045, "mean_absolute_difference_as_percent_of_the_mean_size": 10.1, "mean_absolute_difference_in_changes_between_members_as_percent_of_their_mean_size": 1.4}, "RPBE against r²SCAN+rVV10": {"on_each_member's_sign": {"agree": 2, "disagree": 0}, "on_each_pair's_order": {"agree": 1, "disagree": 0}, "mean_difference": -0.23, "mean_absolute_difference_as_percent_of_the_mean_size": 53.9, "mean_absolute_difference_in_changes_between_members_as_percent_of_their_mean_size": 65.8}}}, {"quantity": "the largest rise on the whole way from the reactants to the products, any desorption included, in eV", "methods_and_checks": ["Plane-wave PAW DFT on slabs in VASP 6.6.1, with no zero-point terms. A learned potential proposed the structures, r²SCAN+rVV10 converged them, and any other method is a single point on those. This sort of step missed our check against measurements. Against 4 measured apparent activation energies, of silanes with silica's OH and of water with Al–CH₃, with zero-point terms added, r²SCAN+rVV10 was off by 0.27 eV on average (31% of their mean size), and too low in 2. On the same structures the error was 0.26 eV (30%) in HSE06-D3(BJ), 0.28 eV (33%) in rev-vdW-DF2, 0.48 eV (56%) in RPBE. Of 5 differences over 0.3 eV between those cases, r²SCAN+rVV10 had the right sign in 3, and was off by 0.45 eV (55%) on average. One reference was measured in supercritical CO₂, and one is our slope through two measured rates. No barrier of a metal precursor, or on a nitride, was checked. As a rough test of energies, one molecule's ligand exchanges in r²SCAN+rVV10 released this share of a whole cycle's measured heat, which includes the film's condensation: 72% for Al₂O₃. These checks, and any counts of repeated searches, are from calculations in our DFT code, another code. On our DFT code's structures for 81 cases, VASP's barriers and energies differed from that code's by a mean 0.016 eV in r²SCAN+rVV10 (1.4% of their mean size), by 0.009 eV or less in HSE06-D3(BJ) and RPBE (under 1%), and by 0.031 eV in rev-vdW-DF2 (3%). In the 38 quickest of 64 cases that were repeated whole, r²SCAN+rVV10's values differed by a median 0.013 eV (1%). But three of those searches ended with another path or site, and had values up to fourfold, or 1.5 eV, apart. RPBE has no dispersion term, so can put a state that dispersion binds, as it does a large adsorbed molecule, far too high. The methods' agreement is therefore also counted without it."], "members": [{"member": "Zr(NMe₂)₄", "r²SCAN+rVV10": 1.02, "HSE06-D3(BJ)": 0.97, "rev-vdW-DF2": 0.97, "RPBE": 0.09}, {"member": "ZrCp(NMe₂)₃", "note": "Its own record lists a doubt. A ligand on its prepared surface had taken a further hydrogen.", "r²SCAN+rVV10": 1.17, "HSE06-D3(BJ)": 1.08, "rev-vdW-DF2": 1.05, "RPBE": 0.34}], "agreement": {"margin": 0.03, "all methods but RPBE": {"on_each_member's_sign": {"agree": 2, "disagree": 0}, "on_each_pair's_order": {"agree": 1, "disagree": 0}}, "all methods": {"on_each_member's_sign": {"agree": 2, "disagree": 0}, "on_each_pair's_order": {"agree": 1, "disagree": 0}}, "HSE06-D3(BJ) against r²SCAN+rVV10": {"on_each_member's_sign": {"agree": 2, "disagree": 0}, "on_each_pair's_order": {"agree": 1, "disagree": 0}, "mean_difference": -0.07, "mean_absolute_difference_as_percent_of_the_mean_size": 6.4, "mean_absolute_difference_in_changes_between_members_as_percent_of_their_mean_size": 26.7}, "rev-vdW-DF2 against r²SCAN+rVV10": {"on_each_member's_sign": {"agree": 2, "disagree": 0}, "on_each_pair's_order": {"agree": 1, "disagree": 0}, "mean_difference": -0.085, "mean_absolute_difference_as_percent_of_the_mean_size": 7.8, "mean_absolute_difference_in_changes_between_members_as_percent_of_their_mean_size": 46.7}, "RPBE against r²SCAN+rVV10": {"on_each_member's_sign": {"agree": 2, "disagree": 0}, "on_each_pair's_order": {"agree": 1, "disagree": 0}, "mean_difference": -0.88, "mean_absolute_difference_as_percent_of_the_mean_size": 80.4, "mean_absolute_difference_in_changes_between_members_as_percent_of_their_mean_size": 66.7}}}, {"quantity": "the reaction energy, in eV", "methods_and_checks": ["Plane-wave PAW DFT on slabs in VASP 6.6.1, with no zero-point terms. A learned potential proposed the structures, r²SCAN+rVV10 converged them, and any other method is a single point on those. This sort of step missed our check against measurements. Against 4 measured apparent activation energies, of silanes with silica's OH and of water with Al–CH₃, with zero-point terms added, r²SCAN+rVV10 was off by 0.27 eV on average (31% of their mean size), and too low in 2. On the same structures the error was 0.26 eV (30%) in HSE06-D3(BJ), 0.28 eV (33%) in rev-vdW-DF2, 0.48 eV (56%) in RPBE. Of 5 differences over 0.3 eV between those cases, r²SCAN+rVV10 had the right sign in 3, and was off by 0.45 eV (55%) on average. One reference was measured in supercritical CO₂, and one is our slope through two measured rates. No barrier of a metal precursor, or on a nitride, was checked. As a rough test of energies, one molecule's ligand exchanges in r²SCAN+rVV10 released this share of a whole cycle's measured heat, which includes the film's condensation: 72% for Al₂O₃. These checks, and any counts of repeated searches, are from calculations in our DFT code, another code. On our DFT code's structures for 81 cases, VASP's barriers and energies differed from that code's by a mean 0.016 eV in r²SCAN+rVV10 (1.4% of their mean size), by 0.009 eV or less in HSE06-D3(BJ) and RPBE (under 1%), and by 0.031 eV in rev-vdW-DF2 (3%). In the 38 quickest of 64 cases that were repeated whole, r²SCAN+rVV10's values differed by a median 0.013 eV (1%). But three of those searches ended with another path or site, and had values up to fourfold, or 1.5 eV, apart. RPBE has no dispersion term, so can put a state that dispersion binds, as it does a large adsorbed molecule, far too high. The methods' agreement is therefore also counted without it."], "members": [{"member": "Zr(NMe₂)₄", "r²SCAN+rVV10": 0.11, "HSE06-D3(BJ)": 0.06, "rev-vdW-DF2": 0.07, "RPBE": -0.85}, {"member": "ZrCp(NMe₂)₃", "note": "Its own record lists a doubt. A ligand on its prepared surface had taken a further hydrogen.", "r²SCAN+rVV10": 1.17, "HSE06-D3(BJ)": 1.08, "rev-vdW-DF2": 1.05, "RPBE": -0.1}], "agreement": {"margin": 0.03, "all methods but RPBE": {"on_each_member's_sign": {"agree": 2, "disagree": 0}, "on_each_pair's_order": {"agree": 1, "disagree": 0}}, "all methods": {"on_each_member's_sign": {"agree": 0, "disagree": 2}, "on_each_pair's_order": {"agree": 1, "disagree": 0}}, "HSE06-D3(BJ) against r²SCAN+rVV10": {"on_each_member's_sign": {"agree": 2, "disagree": 0}, "on_each_pair's_order": {"agree": 1, "disagree": 0}, "mean_difference": -0.07, "mean_absolute_difference_as_percent_of_the_mean_size": 10.9, "mean_absolute_difference_in_changes_between_members_as_percent_of_their_mean_size": 3.8}, "rev-vdW-DF2 against r²SCAN+rVV10": {"on_each_member's_sign": {"agree": 2, "disagree": 0}, "on_each_pair's_order": {"agree": 1, "disagree": 0}, "mean_difference": -0.08, "mean_absolute_difference_as_percent_of_the_mean_size": 12.5, "mean_absolute_difference_in_changes_between_members_as_percent_of_their_mean_size": 7.5}, "RPBE against r²SCAN+rVV10": {"on_each_member's_sign": {"agree": 0, "disagree": 2}, "on_each_pair's_order": {"agree": 1, "disagree": 0}, "mean_difference": -1.11, "mean_absolute_difference_as_percent_of_the_mean_size": 174.2, "mean_absolute_difference_in_changes_between_members_as_percent_of_their_mean_size": 29.2}}}]}